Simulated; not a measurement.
{"film": "amorphous In–Ga–Zn oxide (In:Ga:Zn = 3:2:1)", "defect": "one added H", "method": "Plane-wave PAW DFT in VASP 6.6.1, with the potentials In_d, Ga_d_GW, Zn, O and H, at 450 eV, in a periodic amorphous cell of about 72 metal atoms, made self-consistent at the one k-point (¼, ¼, ¼). Each run begins with a rough one in PBEsol, which in a charged cell gives a BRMIX warning, as it starts from neutral atoms. Every run is a single point at a structure that r²SCAN relaxed in our DFT code, in a cell that a learned potential had quenched. A defect's structure is a minimum from a search about one site. It needn't be the lowest there, nor its charge the stable one. The cell has one defect for about 100 O, and a uniform background cancels any charge. Its O are matched to the perfect film's by the least movement, which also names any vacant site, and a distance from the defect is from the nearest of that site and its H. r²SCAN and LAK are meta-GGAs, and HSE06 is a screened hybrid. A quadrupole coupling, as NMR sees it, is C_Q = eQV_zz/h, where V_zz is the largest principal value in size of the electric field gradient at the nucleus, with the atoms at rest and no spin. η is that tensor's asymmetry, from 0 to 1, and near 1 the sign of C_Q means little. Q is 2.85783 for ²H, −25.58 for ¹⁷O, 772 for ¹¹⁵In, 107 for ⁷¹Ga and 122 for ⁶⁷Zn, in mb (Pyykkö, Mol. Phys. 116, 1328, 2018), the last good to 8%. The cores are frozen, so their polarisation is left out. The atoms described are any H, any hydroxyl's O, the nearest metal to any H on metal and, where electrons are trapped, the nearby metal or pair of metals whose spheres gain most s electrons in r²SCAN. Beside an H, those must also match the metals that hold the electrons in our DFT code. If that leaves no O or no metal, the most changed one is added, which is that within 4 Å whose 1s level the defect moves most, up or down. In, Ga and Zn count as bonded to O within 2.65, 2.35 and 2.5 Å, and to H within 2.45, 2.2 and 2.25, and H to O within 1.3.", "film's_making": "The film is modelled by 8 cubic, periodic and stoichiometric cells of 174 atoms, with no surface and no hydrogen of their own. A learned potential cooled each from a melt, at 10 K/ps from 1,900 to 700 K, at no pressure. r²SCAN relaxed the cells to zero pressure, though a cube keeps a shear stress of about 1 GPa, and aged them: it put a vacancy (neutral, and +2) or a proton at each O, or a hydride beside each metal atom, relaxed, undid that and relaxed again, and kept any form that was over 0.04 eV lower with no O–O or metal–metal bond. A wider search can still find lower ones. A sputtered or ALD film isn't made so, and its structure may differ.", "known_errors": "Against PySCF's r²SCAN with all electrons in 11 small molecules, the gradients at In, Ga and Zn were on average 10 to 12% too small with the usual potentials, and 2 to 4% with semicore ones, which free the next s and p shells. With either they were about 4% too small at O, and 3% too large at H. In four cells of amorphous InGaZnO₄, semicore potentials raised In's by 10%, Ga's by 9% and Zn's by 4%. No value here is corrected for that. In five defects' cells with the usual potentials, a cutoff of 600 eV or four k-points moved an element's in r²SCAN by under 1% on average. No larger cell was tried, and no second code has repeated a film.", "lab_check": "Against seven measured couplings of Zn, Ga and O in crystalline oxides and hydroxides, r²SCAN's median miss was 20%, which misses our bar of 15%, LAK's 20% and HSE06's 18%. r²SCAN's were 20 to 26% too small at three Ga, 43% at the one Zn, and up to 17% too large at three O. With semicore potentials, which we tried afterwards, its median miss was 18%. We found none at In or H, or in a film.", "series": "Quadrupole couplings: added H atoms in amorphous In–Ga–Zn oxide (In:Ga:Zn = 3:2:1)", "cell": {"name": "cell 5, site 73", "atoms_with_no_defect": "In36 Ga24 Zn12 O102", "side_Å": 12.98, "film's_density_g/cm³": 6.15}, "charge": "−1", "hydrogen_is": "a hydroxyl", "atoms_within_4_Å_of_the_defect_or_described_below,_by_their_numbers_in_this_cell,_xyz_in_Å": "H 174: 0.00 0.00 0.00; O 77: 0.31 0.89 -0.26; O 142: -1.63 -1.15 -0.36; O 94: 1.17 -1.55 -1.37; In 15: 0.89 0.31 -2.38; In 27: -1.43 2.09 0.58; O 73: -1.66 0.57 1.95; Ga 42: -1.80 -1.28 1.52; In 12: 1.92 1.62 1.09; O 93: -0.08 -1.68 2.16; O 123: 2.60 -0.48 1.00; Ga 48: -0.88 -2.28 -1.66; O 89: -2.53 1.44 -1.19; O 99: -0.86 -0.90 -3.04; Ga 40: -3.20 -0.29 -0.97; In 28: 1.76 -2.43 1.51; O 118: 0.23 2.79 1.88; Ga 41: 3.16 -1.00 -0.83; O 112: 2.99 0.59 -1.84; O 95: 0.00 2.17 -2.91; O 171: 1.61 3.29 -0.57; O 141: -0.16 -3.86 -0.92", "about_this_form": ["A wider search in r²SCAN has since found a lower form at this site and charge.", "In r²SCAN this form's highest filled level lies over the conduction edge or within 0.3 eV of it, so in a larger cell the band may take its electrons.", "Its H is bonded as at charge +1, and metals nearby trap the two further electrons. Except in Ga-rich films with no In, such forms nearly always lie over their site's form at +1 in HSE06, even with the Fermi level at the conduction edge."], "nuclei": [{"nucleus": "²H of atom 174", "is": "a hydroxyl's H", "neighbours_(and_how_many_O_each_metal_has)": "nearest O at 0.972 and 2.03 Å; its O has In at 2.23 Å (6 O), In at 2.27 Å (6 O), In at 2.27 Å (6 O)", "C_Q_MHz": {"r²SCAN": 0.276, "LAK": 0.275, "HSE06": 0.277}, "η": {"r²SCAN": 0.04, "LAK": 0.05, "HSE06": 0.04}}, {"nucleus": "¹⁷O of atom 77", "is": "a hydroxyl's O", "neighbours_(and_how_many_O_each_metal_has)": "In at 2.23 Å (6 O), In at 2.27 Å (6 O), In at 2.27 Å (6 O); H at 0.972 Å", "from_the_defect_Å": 0.97, "in_the_perfect_film": "Ga at 1.87 Å (4 O), In at 2.18 Å (6 O), In at 2.28 Å (6 O), In at 2.31 Å (6 O)", "moved_from_there_Å": 0.2, "in_the_perfect_film_in_r²SCAN": {"C_Q_MHz": -1.92, "η": 0.98}, "C_Q_MHz": {"r²SCAN": -5.16, "LAK": -5.5, "HSE06": -5.07}, "η": {"r²SCAN": 0.28, "LAK": 0.25, "HSE06": 0.3}}, {"nucleus": "⁷¹Ga of atom 42", "is": "a metal with a share of the trapped electrons", "neighbours": "O at 1.89, 1.90 and 1.90 Å; nearest metal Zn at 2.65 Å", "from_the_defect_Å": 2.68, "in_the_perfect_film": "O at 1.81, 1.83, 1.84 and 1.87 Å; nearest metal In at 2.87 Å", "moved_from_there_Å": 1.53, "s_electrons_gained_in_r²SCAN": 0.13, "in_the_perfect_film_in_r²SCAN": {"C_Q_MHz": 13.4, "η": 0.76}, "C_Q_MHz": {"r²SCAN": -8.6, "LAK": -10.1, "HSE06": -9.5}, "η": {"r²SCAN": 0.1, "LAK": 0.1, "HSE06": 0.19}}], "other_atoms_within_4_Å": {"columns": "the atom (and its neighbours), its distance from the defect in Å, C_Q in MHz in the perfect film in r²SCAN, the same here in r²SCAN, LAK and HSE06, and η here in r²SCAN", "rows": ["O 142 (Ga3) 2.03 5.18 4.90 4.66 5.11 0.14", "O 94 (In2Ga2) 2.38 2.37 2.71 2.50 2.90 0.26", "In 15 (6 O) 2.56 -173 -139 -140 -146 0.34", "In 27 (6 O) 2.60 232 198 196 209 0.67", "O 73 (In2Ga) 2.62 5.15 5.72 5.35 5.98 0.26", "In 12 (6 O) 2.74 -153 -127 -126 -133 0.57", "O 93 (InGa2) 2.74 5.51 6.38 6.01 6.60 0.43", "O 123 (In3Ga) 2.83 1.89 1.95 1.86 2.05 0.82", "Ga 48 (5 O) 2.96 -16.8 -16.3 -16.5 -16.9 0.46", "O 89 (In2Ga2, was In2Ga) 3.15 2.85 -2.31 -2.21 -2.32 0.89", "O 99 (InGa2) 3.29 5.39 5.05 4.81 5.20 0.54", "Ga 40 (4 O) 3.36 22.0 22.3 22.3 23.3 0.79", "In 28 (5 O) 3.36 287 317 315 336 0.41", "O 118 (In3Ga) 3.37 -1.49 -1.19 -1.15 -1.27 0.40", "Ga 41 (6 O) 3.42 -14.6 -15.5 -15.6 -15.9 0.46", "O 112 (In2Ga) 3.56 4.65 4.63 4.36 4.80 0.79", "O 95 (In2GaZn) 3.63 -2.56 -2.54 -2.43 -2.65 0.70", "O 171 (InGaZn) 3.71 4.06 3.34 -3.13 -3.50 0.99", "O 141 (In2GaZn) 3.97 -3.47 -3.33 -3.19 -3.43 0.93"]}, "run_times": ["r²SCAN ground state, with core levels and field gradients, in VASP, 2 runs (174 to 175 atoms): 596 to 755 s each on 16 vCPUs (AMD EPYC, Intel Xeon).", "LAK ground state, with core levels and field gradients, in VASP (175 atoms): 1,293 s on 16 vCPUs (AMD EPYC).", "HSE06 ground state, with core levels and field gradients, in VASP (175 atoms): 3,144 s on 16 vCPUs (Intel Xeon)."]}